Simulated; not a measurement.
{"formula": "KZn2(BO3)Cl2", "space_group": "R32", "property": "Seebeck coefficient against doping and temperature", "of": {"carriers": "electrons"}, "method": {"name": "Boltzmann equation at a constant relaxation time, on r²SCAN's bands with spin–orbit coupling", "program": "The DFT code and BoltzTraP2 26.3.1", "known_error": "In our only tests with gaps over 1 eV in r²SCAN, on three oxides and TiCoSb, whose gaps reach 2.2 eV, it fell short of all 14 measured coefficients, typically by a third. Our checks add no k-points between the lines that a note describes, so a value can occasionally be off by several times what they show, above all where many bands cross near an edge, as in a supercell."}, "notes": ["Each mass is that of one parabolic band with as many electrons and the same conductivity or Seebeck coefficient.", "The values without an axis are for grains of all orientations side by side.", "While one sign of carrier conducts, the coefficient depends on how the relaxation time changes with energy, and not on its length. The second set of values has scattering in proportion to the density of states, which in doped crystals missed measurements by more, nearly always falling short, and sometimes had the wrong sign.", "The highest power factor is sought among the dopings of 10¹⁷ to 10²¹ per cm³ that give the coefficient the carriers' own sign, and leave the Fermi level within 0.5 eV of the gap.", "Doping only moves the Fermi level in the static crystal's bands, which is crude at 10²¹ per cm³. Phonon drag and polarons are left out, and whether the crystal can be so doped or so heated isn't calculated.", "The remaining notes are on the crystal's structure and ground state.", "The gap in r²SCAN is typically 20 to 30% too narrow, by our tests."], "caution": "Some of these results are doubtful; see the notes after them.", "values": {"net_doping_per_cm3": [1e+18, 1e+19, 1e+20, 1e+21], "seebeck_coefficient_microvolt_per_K": {"300 K": [-405, -214, -69, null], "600 K": [-495, -300, -125, null], "900 K": [-548, -352, -167, null]}, "seebeck_coefficient_with_scattering_by_density_of_states_microvolt_per_K": {"300 K": [-360, -173, -44, null], "600 K": [-447, -253, -87, null], "900 K": [-498, -302, -122, null]}, "seebeck_coefficient_by_axis_microvolt_per_K": {"a": {"300 K": [-405, -214, -69, null], "600 K": [-496, -300, -126, null], "900 K": [-550, -354, -170, null]}, "c": {"300 K": [-405, -214, -68, null], "600 K": [-494, -298, -123, null], "900 K": [-544, -347, -161, null]}}, "conductivity_over_relaxation_time_1e18_per_ohm_m_s": {"300 K": [0.055, 0.55, 5.2, null], "600 K": [0.053, 0.53, 5.1, null], "900 K": [0.051, 0.51, 5.0, null]}, "conductivity_over_relaxation_time_by_axis_1e18_per_ohm_m_s": {"a": {"300 K": [0.056, 0.55, 5.3, null], "600 K": [0.054, 0.54, 5.2, null], "900 K": [0.052, 0.52, 5.1, null]}, "c": {"300 K": [0.053, 0.53, 5.0, null], "600 K": [0.051, 0.51, 4.9, null], "900 K": [0.049, 0.49, 4.7, null]}}, "fermi_level_above_the_conduction_band_bottom_eV": {"300 K": [-0.06, 0.01, 0.15, null], "600 K": [-0.17, -0.04, 0.13, null], "900 K": [-0.3, -0.12, 0.11, null]}, "conductivity_mass_in_electron_masses": {"300 K": [0.51, 0.52, 0.54, null], "600 K": [0.53, 0.53, 0.55, null], "900 K": [0.55, 0.55, 0.57, null]}, "seebeck_mass_in_electron_masses": {"300 K": [0.5, 0.5, 0.51, null], "600 K": [0.51, 0.51, 0.51, null], "900 K": [0.51, 0.51, 0.52, null]}, "highest_power_factor_over_relaxation_time_1e10_W_per_m_K2_s": {"300 K": 2.9, "600 K": 8.0, "900 K": 14}, "doping_at_that_power_factor_per_cm3": {"300 K": 3e+19, "600 K": 9e+19, "900 K": 1e+20}, "seebeck_coefficient_at_that_power_factor_microvolt_per_K": {"300 K": -134, "600 K": -135, "900 K": -141}, "gap_of_these_bands_eV": 4.35}, "structure": {"cell": {"a": 4.948, "c": 26.383}, "sites": [["K", "3a", 0, 0, 0], ["Zn", "6c", 0, 0, 0.1944], ["B", "3b", 0, 0, 0.5], ["O", "9e", 0.2774, 0, 0.5], ["Cl", "6c", 0, 0, 0.2798]], "relaxed_in": "r²SCAN", "starting_structure": "a calculated one from the Materials Project"}, "ground_state": {"method": "r²SCAN", "program": "dft", "energy_above_hull_meV_per_atom": 0, "magnetic_order": "none"}, "notes_on_the_results": {"notes": ["The bands have a gap of 4.35 eV, against a gap of 4.35 eV without spin–orbit coupling.", "Within 0.3 eV of their bottom, the conduction bands have minima at Γ (one valley).", "The sums count the calculated bands' states within 1.2 eV of the band edges, with BoltzTraP2's limit on the Fermi function's argument (fd._FD_XMAX) set to 60. For the second set, our script finds the mean squared velocity at each energy in bins of 0.005 meV, on up to eight randomly shifted k-meshes.", "BoltzTraP2 interpolated the bands from 572 k-points that symmetry leaves distinct, and misses further points near the edges by about 1 meV. The crystal's lattice planes lie up to 8.8 Å apart, so each k-point near a band edge was put on a line of 16 across the zone, at right angles to those planes. As a check, the sums were repeated with lines of half as many, and with a Fourier series that is smoother from one line to the next, each time with other random shifts. That changes the given tables of Seebeck coefficients and conductivities by 1% or less, with a coefficient's size taken as at least 86 μV/K and at most 500.", "A null Seebeck coefficient at one doping is where the Fermi level would lie over 0.5 eV beyond the gap, which wasn't calculated."]}, "run_times": {"this_property": ["r²SCAN+SOC single point with band energies, 2 runs (9 atoms, 50 k-points): 13 s (bands at 32 k-points) and 26 s (bands at 111 k-points) on 16 vCPUs (AMD EPYC).", "r²SCAN+SOC single point with band energies (9 atoms, 50 k-points, bands at 12 k-points): 17 s on 4 vCPUs (AMD EPYC).", "r²SCAN+SOC single point with band energies, 2 runs (9 atoms, 50 k-points): 5.2 min (bands at 231 k-points) and 6.4 min (bands at 232 k-points) on 4 vCPUs (Intel Xeon).", "BoltzTraP2, band interpolation and Boltzmann transport, 3 runs (9 atoms, 16 bands): from 25 s to 29 s (both of those: 572 irreducible k-points) on 4 vCPUs (AMD EPYC), summing to 81 s.", "BoltzTraP2, band interpolation and search for valleys (9 atoms, 16 bands, 115 irreducible k-points): 4 s on 4 vCPUs (AMD EPYC).", "Together these used 64 vCPU-minutes."]}}